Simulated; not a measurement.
{"formula": "CoVS3", "space_group": "P2_1/m", "property": "effective masses", "method": {"name": "r²SCAN+rVV10 without spin–orbit coupling or phonons, as the bare bands' conductivity masses, averaged over each edge's carriers at 300 K", "program": "The DFT code and BoltzTraP2 26.3.1", "known_error": "We have no test on magnets, whose masses depend strongly on the functional."}, "notes": ["A carrier's mass is the harmonic mean over directions.", "The distance to the next band is the least at one k-point, among the states within 0.1 eV of the edge.", "The moments are held in their order, which a real crystal may have lost at 300 K. Another order, even of nearly the same energy, can halve or double a heavy mass.", "Coordinates of k are in the reciprocal axes of the conventional cell.", "The remaining notes are on the crystal's structure and ground state.", "Without a U, the gap in r²SCAN+rVV10 of a compound with moments on an open d shell can be several times too narrow.", "r²SCAN+rVV10 can choose the wrong magnetic order, or give one to a crystal that really has none."], "caution": "Some of these results are doubtful; see the notes after them.", "values": {"electron_mass_mₑ": 1.8, "electron_masses_by_direction_mₑ": {"along b": 1.4, "at 4° from [10−1]": 1.4, "at 21° from the normal to the bc plane": 4.7}, "electron_density_of_states_mass_mₑ": 7.1, "effective_density_of_conduction_states_at_300_K_per_cm3": 4.8e+20, "conduction_bottom_at": "near k = (0.09, 0.27, 0.05)", "distance_to_the_next_conduction_band_of_its_spin_eV": 0.05, "hole_mass_mₑ": 1.3, "hole_masses_by_direction_mₑ": {"along b": 0.64, "at 11° from c": 1.8, "at 11° from the normal to the bc plane": 4.7}, "hole_density_of_states_mass_mₑ": 2.6, "effective_density_of_valence_states_at_300_K_per_cm3": 1.1e+20, "valence_top_at": "near k = (0, 0.21, 0)", "distance_to_the_next_valence_band_of_its_spin_eV": 0.4}, "structure": {"cell": {"a": 5.928, "b": 3.308, "c": 8.792, "beta": 116.33}, "sites": [["Co", "2e", 0.2454, 0.25, 0.5101], ["V", "2e", 0.0187, 0.25, 0.156], ["S", "2e", 0.2613, 0.25, 1.0054], ["S", "2e", 0.6824, 0.25, 0.6482], ["S", "2e", 0.829, 0.25, 0.3513]], "relaxed_in": "r²SCAN+rVV10", "starting_structure": "a calculated one from the Alexandria database"}, "ground_state": {"method": "r²SCAN+rVV10", "program": "dft", "energy_above_hull_meV_per_atom": 37, "magnetic_order": "antiferromagnetic"}, "notes_on_the_results": {"notes": ["HSE06 puts the conduction bottom at zone-boundary point k = (0.5, 0, 0), so the electrons' masses may differ from these.", "HSE06 puts the valence top at Γ, so the holes' masses may differ from these.", "The gap of these bands, 0.34 eV, is well under HSE06's, 1.19, but HSE06 can overstate the gaps of such compounds, so either may be the nearer.", "The real crystal may be a metal, without these band edges.", "The remaining notes are on the crystal's structure and ground state.", "The crystal's relaxation moved far from the starting structure.", "The crystal's strongest bonds, judged by their lengths, formed layers before its relaxation, and now form a three-dimensional network."]}, "run_times": {"this_property": ["r²SCAN+rVV10 single point with band energies, 6 runs (10 atoms, 270 k-points, spin-polarised): from 16 s (bands at 2 k-points) to 47 s (bands at 320 k-points) on 16 vCPUs (AMD EPYC), summing to 3.3 min.", "BoltzTraP2, band interpolation and Boltzmann transport (10 atoms, 10 bands, 612 irreducible k-points): 12 s on 4 vCPUs (Intel Xeon).", "Together these used 54 vCPU-minutes."]}}